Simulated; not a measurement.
{"formula": "CaF2", "space_group": "Fm-3m", "property": "point defect", "of": {"defect": "interstitial Cu"}, "method": {"name": "r²SCAN supercell at one k-point, searched from several starting structures in PBEsol, relaxed in VASP, given its energies by single points in our DFT code, corrected for its size, and set against HSE06's band edges, with VASP's changes of energy in a larger supercell of 117 atoms", "program": "VASP 6.6.1 for the supercells' structures, with our DFT code for their energies, our DFT code for the band edges and the permittivity, and pydefect 0.10.1 for the correction", "known_error": "This sort of defect wasn't checked systematically, but donors' levels deeper than 0.1 eV were 0.4 eV from measured ones on average, and anion vacancies' 0.6 eV; formation energies were 0.5 eV off for Schottky and Frenkel pairs, nearly all in halides, and a like calculation of neutral oxygen vacancies was 0.8 eV off; those tests had no larger supercell. All those tests but the oxygen vacancies' had VASP's energies for the supercells, and not our DFT code's. The cells weren't relaxed again in our DFT code, which would usually change the energies only slightly. A capture's relaxation and emission peak are more sensitive to that."}, "notes": ["Charges from +3 to −1 were calculated, in a supercell of 60 atoms whose images lie 10.2 Å apart. There, at one mean-value k-point, away from Γ, VASP relaxed eight defect structures with PBEsol, and then, with r²SCAN, the best at each charge that the defect held. A relaxation stops, often at its first step in the second functional, once it is predicted to gain under 4 meV more in the first or 8 meV in the second, and that gain is counted. One that runs out of steps may have up to 50 meV left. The size correction (after Kumagai and Oba) uses a static permittivity of 7.2.", "Where Cu has a partly filled d or f shell, its levels are less sure, since r²SCAN misplaces such a shell.", "The remaining notes are on the crystal's structure and ground state.", "The gap of a halide in r²SCAN is typically 25 to 35% too narrow, by our tests."], "caution": "The crystal's structure or ground state is in some doubt; see the notes after the results.", "values": {"host_band_gap_eV": 9.45, "stable_charges": [3, 2, 1, 0, -1], "transition_levels": [{"charges": "+3/+2", "above_valence_band_eV": 0.38, "below_conduction_band_eV": 9.07}, {"charges": "+2/+1", "above_valence_band_eV": 3.14, "below_conduction_band_eV": 6.31}, {"charges": "+1/0", "above_valence_band_eV": 7.37, "below_conduction_band_eV": 2.08}, {"charges": "0/-1", "above_valence_band_eV": 7.47, "below_conduction_band_eV": 1.98}], "formation_energy_with_fermi_level_at_valence_band_top_eV": {"+3": -5.43, "+2": -5.05, "+1": -1.91, "0": 5.46, "-1": 12.93}, "formation_energy_with_fermi_level_in_mid_gap_eV": 2.82, "growth_for_these_energies": {"favours_the_defect": "most", "chemical_potentials_from_elements_at_0_K_eV": {"Cu": 0.0}, "in_equilibrium_with": ["elemental Cu"]}, "unpaired_electrons": {"+3": 2, "+2": 1, "+1": 0, "0": 1, "-1": 0}, "capture_of_a_carrier": {"charge_before": 2, "captures": "electron", "zero_phonon_line_eV": 6.31, "relaxation_energy_eV": 2.21, "mean_phonon_energy_meV": 47, "huang_rhys_factor": 46.6, "classical_barrier_to_nonradiative_capture_eV": 1.9, "emission_peak_if_radiative_eV": 4.1, "emission_width_at_300_K_eV": 0.9}}, "structure": {"cell": {"a": 5.44}, "sites": [["Ca", "4a", 0, 0, 0], ["F", "8c", 0.25, 0.25, 0.25]], "relaxed_in": "r²SCAN", "starting_structure": "a measured one from the Crystallography Open Database"}, "ground_state": {"method": "r²SCAN", "program": "our DFT code", "energy_above_hull_meV_per_atom": 0, "magnetic_order": "none"}, "notes_on_the_results": {"notes": ["Aligned by the mean electrostatic potential, HSE06's valence-band top lies 1.03 eV below r²SCAN's, and its conduction-band bottom 0.38 eV above r²SCAN's, whose gap is 8.03 eV with the supercell's settings. Unless it is said below, a deep level stays put while those edges move, so its depth changes by that edge's shift.", "The formation energies and levels are from single points in our DFT code with r²SCAN, at the same k-point, on the structures that VASP relaxed: the perfect cell's and the defect's at charges of +3, +2, +1, 0 and −1. The elements' energies are our DFT code's too, as the chemical potentials are. The structures, the spins, the orbitals that decide which states count, the changes in the larger supercell and the relaxation that follows a capture are VASP's. So are r²SCAN's own gap and band edges above, and the energy by which the perfect crystal traps a carrier, which therefore compares only roughly with the energies here.", "With r²SCAN, VASP also relaxed the states that are stable or nearly so in a larger supercell, of 117 atoms whose images lie 12.8 Å apart, and corrected them likewise. That changed their energies by −0.08 eV at +3, −0.22 eV at +2, −0.03 eV at +1, −0.02 eV at 0 and −0.05 eV at −1. The results include those changes, while the structures, the relaxation that follows a capture and any other state's energy are the first cell's. Counting from the valence-band top, the first cell alone gave (+3/+2) at 0.51 eV; (+2/+1) at 2.95 eV; (+1/0) at 7.36 eV; (0/−1) at 7.50 eV. A still larger cell might move (+3/+2) and (+2/+1) by up to as much again, either way.", "At a charge of +1, it has 8 F at 2.28 to 2.31 Å. At a charge of 0, with one unpaired electron and 52% of the atoms' spin on one Cu, it has 8 F at 2.45 Å and 6 Ca at 2.80 Å. At a charge of +2, with one unpaired electron and 72% of the atoms' spin on one Cu, it has 6 F at 1.96 to 2.39 Å. At a charge of +3, with two unpaired electrons and 53% of the atoms' spin on one Cu, it has 6 F at 1.96 Å. At a charge of −1, it has 8 F at 2.56 Å and 6 Ca at 2.70 Å.", "At a charge of +2 the defect can capture an electron from the conduction-band bottom, which frees 6.31 eV. The atoms then move, by 4.1 amu^½ Å in mass-weighted distance, and give 2.21 eV to phonons, so the emission peaks at 4.10 eV. Of that relaxation, 0.72 eV is the correction for the cell's size, mostly for the ions' polarisation beyond it. The motion and its forces are only those within the cell. By the forces that set off that motion, the phonons' mean energy is 47 meV, and so the Huang–Rhys factor is 47. That makes the band 0.76 eV wide at half its height in the cold, and 0.90 eV at 300 K. The two states' parabolas cross 1.9 eV up, which is the classical barrier to capture without light. Any error in HSE06's gap passes into these energies. Stiff modes rule the phonons' mean energy, so the Huang–Rhys factor is a lower bound. In our tests in GaN, this method's emission peaks were 0.15 to 0.9 eV too low.", "With the Fermi level less than 2.52 eV above the valence-band top its energy is below zero, so it would form until it had pushed the Fermi level back.", "The size correction reaches 3.0 eV in the first supercell, so the energy at a charge of +3 and +2 is less sure. The level (+3/+2) lies inside r²SCAN's own valence band, and would leave the gap if it moved with that edge to HSE06's. By this method, the last hole at a charge of +3 is bound hardly more deeply, if at all, than one that traps itself in the perfect crystal, which gains 1.76 eV with its self-interaction avoided. So it may belong or pass to the host, and that charge may not be stable. The charge 0 is stable by only 0.05 eV, which is within this method's error, so it may not be stable at all. Each charge's spin was chosen in PBEsol, at a k-point that splits degenerate levels, so a higher one may be the true one. Only the nearest neighbours are listed, so longer bonds may be left out. HSE06 often makes so wide a gap too narrow, by a few tenths of an eV or, in the widest, by over 2 eV, so levels may lie further from one edge or both than is given, and one just inside the true gap may be missed. The edges' error also passes into the formation energies of charged states, and of those with a shallow or localised carrier.", "The remaining notes are on the crystal's structure and ground state.", "Only estimates put some other structures of this formula higher, so one may still be lower. They rest partly on a stored DFT result in our DFT code's r²SCAN+rVV10, shifted by a fit to the scale of our DFT code's r²SCAN, and partly on a structure that a learned potential relaxed, and DFT didn't."]}, "run_times": {"this_property": ["Our DFT code, r²SCAN single point, 7 runs: from 3 s (3 atoms, 6×6×6 k-mesh) to 74 s (61 atoms, 1 k-point, spin-polarised, charged cell) on 4 vCPUs, summing to 4.8 min.", "Our DFT code, HSE06 single point with band energies (3 atoms, 5×5×5 k-mesh, bands at 3 k-points): 5 s on 16 vCPUs (AMD EPYC).", "Our DFT code, r²SCAN single point with band energies (3 atoms, 432 k-points, bands at 4 k-points): 3 s on 4 vCPUs (AMD EPYC).", "Our DFT code, r²SCAN DFPT Γ-point phonons, permittivity and Born charges with their ground state (3 atoms, 6×6×6 k-mesh, 6×6×6 k-mesh for the density and further k-points of its own for the field's response): 6 s on 4 vCPUs (AMD EPYC).", "pydefect, finite-size charge corrections, 16 runs: 2 to 3 s each on 4 vCPUs (Intel Xeon), summing to 33 s.", "Its runs, timed or not, include those on the perfect crystal, and any on an element, but not those behind its hull of competing phases."]}}